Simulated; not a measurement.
{"formula": "SbKrF7", "space_group": "P2_1/c", "property": "relaxed structure and formation energy", "method": {"name": "r²SCAN+rVV10", "program": "dft", "known_error": "On crystals of molecules or chains in our tests, it missed measured formation enthalpies by 0.07 eV per atom and volumes by 3% on average; but in 131 F-rich crystals, r²SCAN+rVV10, mostly without a U, made every volume smaller than the measured one, by 6% on average. Its competing phases and elements may have used any of our builds. Put on one zero, their energies agreed within 0.13 meV per atom in nine of ten, but about one magnetic run in fifty ended in another state."}, "notes": ["The values with spin–orbit coupling rest on a further run, with no atom moved. All the others leave it out.", "The hull is built from a list of measured and predicted phases of these elements, in the same method. Most of those were relaxed by a learned potential and then loosely by DFT, which in a few left the potential's cell as it was.", "The cohesive energy is relative to free atoms, and not to free molecules.", "A label such as F1 counts that element's sites, in the structure's order.", "Our list of phases has no other structure of this formula, so none was compared.", "In a crystal of molecules, the gap in r²SCAN+rVV10 was typically 35 to 45% narrower than by G₀W₀ in our tests."], "structure": {"cell": {"a": 5.105, "b": 10.457, "c": 10.553, "beta": 95.87}, "sites": [["Sb", "4e", 0.098, 0.0098, 0.267], ["Kr", "4e", 0.4783, 0.7321, 0.977], ["F", "4e", 0.012, 0.6376, 0.125], ["F", "4e", 0.0864, 0.5767, 0.3808], ["F", "4e", 0.1786, 0.0969, 0.6938], ["F", "4e", 0.2465, 0.6277, 0.6858], ["F", "4e", 0.2973, 0.5554, 0.9294], ["F", "4e", 0.3581, 0.1206, 0.9772], ["F", "4e", 0.3998, 0.1093, 0.2488]], "relaxed_in": "r²SCAN+rVV10", "before_relaxation": {"source": "a measured one from the Crystallography Open Database", "space_group": "P2_1/c", "cell": {"a": 5.292, "b": 10.444, "c": 10.796, "beta": 94.69}, "sites": [["Sb", "4e", 0.0974, 0.013, 0.2725], ["Kr", "4e", 0.4807, 0.7335, 0.9747], ["F", "4e", 0.0086, 0.6333, 0.1157], ["F", "4e", 0.0901, 0.5831, 0.3638], ["F", "4e", 0.1615, 0.0964, 0.6891], ["F", "4e", 0.232, 0.6141, 0.6788], ["F", "4e", 0.3006, 0.5576, 0.9168], ["F", "4e", 0.3605, 0.1246, 0.9757], ["F", "4e", 0.3756, 0.117, 0.2509]]}}, "values": {"formation_energy_eV_per_atom": -1.708, "energy_above_hull_meV_per_atom": 0, "cohesive_energy_eV_per_atom": 2.71, "band_gap_eV": 3.25, "gap_is_direct": true, "least_direct_gap_eV": 3.25, "density_g_per_cm3": 4.01, "volume_Å3_per_atom": 15.57, "magnetic_order": "none", "formation_energy_with_spin_orbit_eV_per_atom": -1.705, "band_gap_with_spin_orbit_eV": 3.26, "least_direct_gap_with_spin_orbit_eV": 3.26, "dimensions_of_bonding": 0, "is_polar": false, "nearest_neighbours_Å": {"Kr–F": 1.8, "Sb–F": 1.87}, "neighbours": {"Sb": "6 F at 1.87 to 2.02 Å [SbF₆ octahedron, angles 83 to 96°]", "Kr": "2 F at 1.80 and 2.10 Å (178° apart)", "F1, F2, F3, F4 and F7": "1 Sb at 1.87 to 1.89 Å", "F5": "1 Sb at 2.02 Å and 1 Kr at 2.10 Å (Sb–F–Kr 132°)", "F6": "1 Kr at 1.80 Å"}, "lowest_mixture_of_other_formulas": [{"formula": "Sb2KrF12", "space_group": "P2_1", "share_of_atoms": 0.556, "formation_energy_eV_per_atom": -1.998, "structure_is_by_analogy": true}, {"formula": "SbKr2F9", "space_group": "Cc", "share_of_atoms": 0.444, "formation_energy_eV_per_atom": -1.315, "structure_is_by_analogy": true}], "energy_above_that_mixture_meV_per_atom": -13}, "measured": ["Measured at 160 K: a = 5.292 Å, b = 10.444 Å, c = 10.796 Å and β = 94.69° (Inorganic Chemistry, 2001; COD 4319841). The relaxed volume is 5.8% smaller. In the measured cell, the relaxed fractional coordinates put every atom within 0.20 Å of its measured place."], "notes_on_the_results": {"notes": ["DFT reaches this structure both by itself and after a learned potential has taken the relaxation's first steps. No distortion of lower symmetry was looked for, except any that an order of spins or orbitals brings, so the crystal may be unstable against one.", "Its volume ends 6% smaller than in the measured structure from which it began. The calculation leaves out thermal and zero-point expansion.", "The strongest bonds, judged by their lengths, form separate SbKrF₇ groups, and the shortest contact between those is F–F at 2.63 Å.", "The formation energy is relative to rhombohedral Sb, Kr atoms and F₂ molecules.", "The relaxed crystal is itself among the listed phases, one from the Materials Project, and the Materials Project or the COD lists a sample in its space group.", "No moments survive from a start with parallel spins.", "The band gap is direct, at Γ."]}, "run_times": {"relaxation_and_ground_state": ["The learned potential PET-MAD, first guess at the structure, which DFT may not use (36 atoms): 26 s on 4 vCPUs (AMD EPYC).", "r²SCAN+rVV10 single point, 3 runs (36 atoms): from 45 s to 60 s (both of those: 20 k-points, spin-polarised) on 4 vCPUs, summing to 2.6 min.", "r²SCAN+rVV10 relaxation (36 atoms, 20 k-points, 11 steps): 29 s on 16 vCPUs (Intel Xeon).", "r²SCAN+rVV10 relaxation, 2 runs (36 atoms, 12 k-points, 7 steps): 31 to 37 s each on 4 vCPUs.", "r²SCAN+rVV10 relaxation (36 atoms, 72 k-points, 2 steps): 4 s on one H100 GPU.", "r²SCAN+rVV10 single point with band energies, 2 runs (36 atoms, 20 k-points): 39 s (bands at 15 k-points) and 97 s (bands at 54 k-points) on 4 vCPUs (Intel Xeon).", "r²SCAN+rVV10+SOC single point with band energies (36 atoms, 12 k-points, bands at 13 k-points): 24 s on 16 vCPUs (Intel Xeon).", "Together these used 40 vCPU-minutes and 4 s of an H100."]}}